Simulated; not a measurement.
{"formula": "EuGa2O4", "space_group": "Ama2", "property": "magnetic ground state among collinear orders", "method": {"name": "r²SCAN", "program": "dft", "known_error": "On compounds whose moments are Eu's in our tests, it told rightly whether a magnet has a net moment or is an antiferromagnet in 40 of 65, gave a net moment to 25 of the 51 antiferromagnets, and gave moments to all 6 that have no magnetic order. Its competing phases and elements may have used any of our builds. Put on one zero, their energies agreed within 0.13 meV per atom in nine of ten, but about one magnetic run in fifty ended in another state."}, "notes": ["The moments are spins alone, and a site's is that within a sphere whose radius is about 0.4 of its atom's shortest bond.", "The polarisation is averaged over about 0.1 eV.", "r²SCAN can make the volume of a compound of divalent Eu 5% too small.", "r²SCAN can choose the wrong magnetic order in a metal."], "caution": "Some of these results are doubtful; see the notes after them.", "values": {"magnetic_order": "ferromagnetic", "kind_of_order_is_decided_in_this_method": false, "net_moment_μB_per_formula_unit": 6.94, "magnetisation_T": 0.8, "site_moments_μB": {"Eu": 6.69}, "spin_polarisation_at_fermi_level_percent": 92, "list_of_orders": [{"order": "parallel spins", "energy_meV_per_magnetic_atom": 0}, {"order": "spins opposed in half of the Eu–Eu pairs at 4.26 Å and none of the bridged Eu–Eu pairs at 5.21 Å", "energy_meV_per_magnetic_atom": 0.1}, {"order": "spins opposed in none of the Eu–Eu pairs at 4.26 Å and all of the bridged Eu–Eu pairs at 5.21 Å", "energy_meV_per_magnetic_atom": 0.6}]}, "structure": {"cell": {"a": 8.521, "b": 8.952, "c": 5.314}, "sites": [["Eu", "4b", 0.25, 0.0046, 0], ["Ga", "8c", 0.0517, 0.1766, 0.4618], ["O", "4a", 0, 0, 0.3037], ["O", "4b", 0.25, 0.2212, 0.3414], ["O", "8c", 0.0561, 0.1694, 0.8068]], "relaxed_in": "r²SCAN", "starting_structure": "a calculated one from the Open Quantum Materials Database"}, "ground_state": {"method": "r²SCAN", "program": "dft", "energy_above_hull_meV_per_atom": 78}, "notes_on_the_results": {"notes": ["By their coarse meshes of k-points, the list's energies can be several meV off.", "Another structure of this formula, one built by analogy with a form of EuAl₂O₄, in space group P2_1, lies 20 meV per atom below the crystal.", "Going by its formulas, the lowest mixture of competing phases holds more trivalent Eu than the crystal does. r²SCAN binds that ion too weakly, and so puts the crystal too low against that mixture.", "The magnetic order is undecided, since the lowest states are too close to rank with confidence. One of them has opposed spins and no net moment, and the values are for another. The pairs that O bridges at over 140° are Eu–O–Eu at 5.21 Å (155°).", "This is the lowest state found from eight collinear starts. The list's distances and energies, per Eu, are from rougher runs with fewer k-points, on the structure relaxed from parallel spins. The list leaves out further states, from +0.7 up.", "r²SCAN puts europium's filled 4f states too high, which often closes a gap, and then makes its magnetic order and spin polarisation unreliable. In that functional the crystal's electrons nearly fill whole bands, so the real one may well be a semiconductor."]}}